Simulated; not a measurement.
{"material": "amorphous Si₀.₉Ba₀.₁O₁.₉ on GaN", "family": "amorphous insulators on GaN and silicon carbide", "design": {"channel": "GaN", "host": "Si", "guest": "Ba", "share": 0.1, "nitrogen": 0}, "what": "band alignment of amorphous Si₀.₉Ba₀.₁O₁.₉ on GaN(0001)", "method": "The line-up is the mean of 10 stacks in r²SCAN, and the insulator's edges are the median of 6 vibrating cells in dielectric-dependent PBE0. All were quenched with the learned potential PET-MAD. The channel's edges are HSE06's, with spin–orbit coupling. The code is our DFT code, but for the channel's lattice and spin–orbit shift and the permittivity, which are VASP's. The interfaces are abrupt, with no interlayer. A stack has a gap if r²SCAN gives it over 0.3 eV at its one k-point. The others are averaged in, and the barriers are unsound if they are the majority. The optical permittivity is from r²SCAN in VASP.", "check_against_measurements": {"summary": "Barriers for holes were compared with 18 photoemission values from three groups, mostly of simple oxides on GaN. A change of insulator within one group's values was 0.63 eV off, against 1.03 eV for predicting no change, but among the metal oxides alone it was hardly better than predicting no change. Barriers for electrons failed the same check (1.6 eV off, no better than no change), and oxynitrides, the interface's own dipole and the other properties are unchecked.", "properties": {"barrier for holes": {"bar": "missed, with an error in a change of 0.63 eV, where 0.5 was allowed and predicting no change gives 1.03", "least_change_taken_as_resolved": "0.65 eV"}}, "failed": {"barrier for electrons": "an error in a change of 1.63 eV, against a bar of 0.50 and 1.60 for predicting no change"}}, "known_limit": "Against 12 measured cases on GaN and SiC, ten of this method's conduction edges were within about 0.8 eV, as often high as low. MgO's was about 3 eV too low, and that of an oxide of Al and Ti 1.5 eV too high. So a change in the barrier for electrons between insulators was no better than predicting none.", "caveats": ["By our own rule, a cell is partly crystallised if its cations' strongest Bragg peak is over half a perfect crystal's. Glassy ones have 0.15 to 0.4 of it, and some lie between.", "The hybrid's gaps of these glasses can miss those of real films by about 2 eV either way. Silica's is 9.9 eV against a measured 8.9 (Afanas'ev and Stesmans, 2000), and MgO's barriers on GaN are 2.3 eV for holes and 0.1 for electrons, against a measured 1.2 and 2.8 (Supardan and colleagues, 2019)."], "against_photoemission": "This very pair wasn't compared. In the check's SiO₂ on GaN, the barrier for holes is within 0.1 eV of the median of 2 series of measurements (whose values span 1.2 eV). This design may miss by another amount.", "percent_of_stacks_with_a_gap": 100.0, "channel_gap_ev": 3.154, "values": {"electron_barrier_ev": 3.676, "hole_barrier_ev": 1.448, "insulator_gap_ev": 8.278, "density_g_cm3": 2.649, "optical_permittivity": 2.272}, "standard_errors_of_sampling": {"electron_barrier_ev": 0.209, "hole_barrier_ev": 0.195, "insulator_gap_ev": 0.115, "density_g_cm3": 0.033, "optical_permittivity": 0.02}, "partly_crystallised_but_counted_with_the_rest": {"stacks": "0 of 10", "cells_of_the_glass": "0 of 6"}, "definitions": "The barrier for holes is the channel's valence edge less the insulator's, and that for electrons is the insulator's conduction edge less the channel's. By our own rule, the glass's valence edge passes over one filled level for every 20 anions, which in oxides usually puts it 0.2 to 0.7 eV under the highest, and with nitrogen can put it further. Its conduction edge passes over up to as many empty levels that are spread over fewer than ten atoms.", "run_times": ["r²SCAN and HSE06 on the channel's crystal in our DFT code (4 atoms): 11 s on 16 vCPUs (Intel Xeon).", "melt, quench and vibrations of the glass with PET-MAD, 6 runs (113 atoms): 2,093 to 2,197 s each on 4 vCPUs (AMD EPYC).", "r²SCAN relaxation of the glass in our DFT code, 6 runs (113 atoms): 228 to 357 s each on 16 vCPUs (AMD EPYC, Intel Xeon).", "levels of the glass in our DFT code, once with HSE06 and twice with dielectric-dependent PBE0, 6 runs (113 atoms): 229 to 503 s each on 16 vCPUs (AMD EPYC, Intel Xeon).", "melt and quench of the insulator on the channel with PET-MAD, 10 runs (296 atoms): 803 to 2,143 s each on 16 vCPUs (AMD EPYC, Intel Xeon).", "r²SCAN relaxation of the stack in our DFT code, 10 runs (386 atoms): 440 to 1,525 s each on 16 vCPUs (AMD EPYC, Intel Xeon)."]}